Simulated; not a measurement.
{"formula": "NiPd3S4", "space_group": "P4_2/m", "property": "phonon spectrum", "method": {"name": "harmonic phonons by finite displacements in r²SCAN", "program": "The DFT code for the forces and phonopy 4.13 for the interpolation, with our own scripts for the force constants and sums", "known_error": "In our tests of r²SCAN on insulators without moments, the highest optical frequency at Γ, without any longitudinal shift, was typically 1.3% from the measured one (91 crystals) and the entropy at 298 K 1.2% (62), with nine in ten within about 6 and 4%, but one soft polar mode was 30% too low."}, "notes": ["The force constants are from frozen waves at 6 distinct wavevectors, on a superlattice that is at least 12 Å across.", "The sums over the modes are given whether or not the crystal survives to each temperature, and leave out anharmonicity and thermal expansion.", "An instability between the calculated wavevectors could be missed, as could a weak one to a uniform strain.", "The Debye temperature is that of a Debye spectrum with the same mean frequency, and can lie far from the usual one, which rests on the sound waves.", "The dispersion's lines are in the reciprocal axes of the conventional cell, and run from Γ up to the wave that doubles the primitive cell. A point with * is interpolated, which is least sure for the lowest branches, and can make a real mode imaginary. Without the LO–TO splitting, its longitudinal modes may be too low at ζ = 0, and any interpolated point is less sure."], "caution": "Some of these results are doubtful; see the notes after them.", "values": {"has_imaginary_modes": false, "highest_frequency_cm-1": 404, "optical_frequencies_at_gamma_cm-1": [91, 116, 117, 117, 121, 122, 122, 123, 137, 138, 143, 144, 144, 147, 147, 181, 181, 207, 207, 207, 211, 304, 304, 318, 322, 325, 325, 334, 334, 340, 340, 340, 357, 360, 360, 365, 367, 367, 368, 374, 378, 384, 389, 389, 404], "frequencies_at_zone_boundary_cm-1": {"Z": [43, 43, 86, 86, 94, 94, 113, 113, 124, 124, 137, 137, 141, 141, 156, 156, 158, 158, 182, 182, 186, 186, 208, 208, 318, 318, 318, 318, 326, 326, 337, 337, 338, 338, 351, 351, 352, 352, 358, 358, 362, 362, 383, 383, 389, 389, 393, 393], "X": [57, 63, 75, 81, 91, 92, 107, 108, 115, 124, 126, 128, 134, 143, 150, 151, 162, 165, 168, 179, 198, 207, 207, 214, 297, 310, 316, 318, 323, 331, 339, 341, 342, 344, 351, 352, 355, 360, 364, 364, 365, 368, 375, 382, 382, 388, 390, 395], "R": [81, 82, 89, 89, 93, 97, 101, 106, 109, 115, 125, 135, 140, 140, 156, 159, 164, 164, 174, 178, 187, 187, 201, 213, 306, 308, 324, 326, 331, 332, 337, 337, 339, 342, 344, 346, 357, 360, 365, 366, 368, 374, 374, 374, 381, 382, 390, 394], "M": [81, 86, 87, 87, 89, 94, 94, 105, 108, 118, 121, 129, 129, 137, 137, 162, 163, 163, 164, 180, 205, 207, 208, 208, 292, 293, 324, 327, 327, 337, 340, 346, 346, 352, 352, 352, 355, 359, 359, 359, 369, 369, 370, 378, 378, 388, 390, 394], "A": [91, 91, 98, 98, 99, 99, 105, 105, 114, 114, 116, 116, 137, 137, 147, 147, 164, 164, 174, 174, 192, 192, 205, 205, 304, 304, 326, 326, 330, 330, 342, 342, 348, 348, 349, 349, 362, 362, 363, 363, 370, 370, 373, 373, 378, 378, 387, 387]}, "dispersion_cm-1": {"(ζ, 0, 0)": {"ζ = 0": [0, 0, 0, 91, 116, 117, 117, 121, 122, 122, 123, 137, 138, 143, 144, 144, 147, 147, 181, 181, 207, 207, 207, 211, 304, 304, 318, 322, 325, 325, 334, 334, 340, 340, 340, 357, 360, 360, 365, 367, 367, 368, 374, 378, 384, 389, 389, 404], "ζ = 1/4*": [30, 35, 67, 91, 101, 105, 108, 116, 120, 123, 126, 127, 129, 134, 145, 156, 157, 161, 178, 181, 201, 207, 209, 211, 300, 305, 318, 321, 326, 329, 335, 337, 338, 339, 353, 355, 357, 359, 363, 364, 366, 372, 373, 380, 382, 389, 390, 400], "ζ = 1/2": [57, 63, 75, 81, 91, 92, 107, 108, 115, 124, 126, 128, 134, 143, 150, 151, 162, 165, 168, 179, 198, 207, 207, 214, 297, 310, 316, 318, 323, 331, 339, 341, 342, 344, 351, 352, 355, 360, 364, 364, 365, 368, 375, 382, 382, 388, 390, 395]}, "(ζ, ζ, 0)": {"ζ = 0": [0, 0, 0, 91, 116, 117, 117, 121, 122, 122, 123, 137, 138, 143, 144, 144, 147, 147, 181, 181, 207, 207, 207, 211, 304, 304, 318, 322, 325, 325, 334, 334, 340, 340, 340, 357, 360, 360, 365, 367, 367, 368, 374, 378, 384, 389, 389, 404], "ζ = 1/4*": [45, 47, 87, 90, 90, 104, 106, 110, 115, 120, 125, 130, 131, 138, 141, 145, 163, 171, 171, 181, 202, 206, 209, 210, 296, 307, 314, 323, 328, 331, 337, 338, 341, 343, 353, 356, 356, 360, 361, 363, 367, 369, 372, 378, 385, 387, 390, 398], "ζ = 1/2": [81, 86, 87, 87, 89, 94, 94, 105, 108, 118, 121, 129, 129, 137, 137, 162, 163, 163, 164, 180, 205, 207, 208, 208, 292, 293, 324, 327, 327, 337, 340, 346, 346, 352, 352, 352, 355, 359, 359, 359, 369, 369, 370, 378, 378, 388, 390, 394]}, "(0, 0, ζ)": {"ζ = 0": [0, 0, 0, 91, 116, 117, 117, 121, 122, 122, 123, 137, 138, 143, 144, 144, 147, 147, 181, 181, 207, 207, 207, 211, 304, 304, 318, 322, 325, 325, 334, 334, 340, 340, 340, 357, 360, 360, 365, 367, 367, 368, 374, 378, 384, 389, 389, 404], "ζ = 1/4*": [26, 26, 69, 91, 102, 102, 114, 115, 125, 125, 128, 139, 139, 139, 140, 155, 155, 157, 182, 182, 193, 205, 207, 207, 309, 309, 316, 322, 326, 326, 332, 337, 339, 339, 345, 356, 358, 358, 361, 362, 364, 364, 379, 381, 388, 389, 389, 400], "ζ = 1/2": [43, 43, 86, 86, 94, 94, 113, 113, 124, 124, 137, 137, 141, 141, 156, 156, 158, 158, 182, 182, 186, 186, 208, 208, 318, 318, 318, 318, 326, 326, 337, 337, 338, 338, 351, 351, 352, 352, 358, 358, 362, 362, 383, 383, 389, 389, 393, 393]}}, "density_of_states": {"bin_width_cm-1": 25, "percent_of_modes": [0, 1, 2, 8, 11, 9, 8, 5, 6, 0, 0, 1, 7, 15, 17, 11, 0]}, "mean_frequency_cm-1": 244, "mean_frequency_by_element_cm-1": {"Ni": 221, "Pd": 151, "S": 319}, "debye_temperature_of_the_mean_frequency_K": 468, "widest_gap_cm-1": 78, "branch_groups": [{"branches": 24, "range_cm-1": [0, 214], "kinetic_energy_percent": {"Pd": 67, "Ni": 18, "S": 15}}, {"branches": 24, "range_cm-1": [292, 404], "kinetic_energy_percent": {"S": 85}}], "zero_point_energy_meV_per_atom": 45.4, "vibrational_free_energy_meV_per_atom": {"50 K": 45, "100 K": 43, "200 K": 30, "298 K": 7, "600 K": -102, "1000 K": -305}, "vibrational_entropy_J_per_K_mol_atoms": {"50 K": 2.0, "100 K": 7.3, "200 K": 17.8, "298 K": 26.0, "600 K": 42.3, "1000 K": 54.7}, "isochoric_heat_capacity_J_per_K_mol_atoms": {"50 K": 4.5, "100 K": 11.2, "200 K": 18.9, "298 K": 21.8, "600 K": 24.1, "1000 K": 24.6}, "isochoric_specific_heat_at_298_K_J_per_g_K": 0.345, "mean_on_site_force_constant_N_per_m": {"Ni": 204, "Pd": 181, "S": 205}, "rms_displacement_along_one_axis_at_298_K_Å": {"Ni": 0.077, "Pd": 0.077, "S": 0.075}, "rms_displacement_along_one_axis_at_0_K_Å": {"Ni": 0.041, "Pd": 0.036, "S": 0.045}, "rms_displacement_by_axis_at_298_K_Å": {"Ni": {"c": 0.071, "perpendicular to c": 0.079}, "Pd": {"c": 0.076, "perpendicular to c": 0.078}, "S": {"c": 0.073, "perpendicular to c": 0.077}}}, "structure": {"cell": {"a": 6.399, "c": 6.544}, "sites": [["Ni", "2c", 0, 0.5, 0], ["Pd", "2e", 0, 0, 0.25], ["Pd", "4j", 0.4586, 0.2584, 0], ["S", "8k", 0.1802, 0.3202, 0.2237]], "relaxed_in": "r²SCAN", "starting_structure": "a calculated one, made by putting other elements into a structure from the Materials Project or the Crystallography Open Database and relaxing it with the learned potential PET-OMat"}, "ground_state": {"method": "r²SCAN", "program": "dft", "energy_above_hull_meV_per_atom": 0, "magnetic_order": "none"}, "notes_on_the_results": {"notes": ["With so small a gap the electrons are smeared by 0.15 eV, as a metal's are, which can put some of them across it.", "The band gap in r²SCAN is too small for Born charges, so the LO–TO splitting is left out near Γ, and the top of each band of modes may be too low. So may the highest frequency, and any gap between the bands may be too wide or not be real.", "The zone's boundary is listed only where a wave doubles the cell. The softest mode there has 58% of its kinetic energy on Pd and 32% on S, and moves the atoms mostly perpendicular to c.", "The remaining notes are on the crystal's structure and ground state.", "In r²SCAN, a gap as narrow as this crystal's is often half the real one, or less."]}, "run_times": {"this_property": ["r²SCAN single point (16 atoms, 128 k-points): 37 s on 4 vCPUs (Intel Xeon).", "r²SCAN single point, 65 runs: from 18 s (16 atoms, 128 k-points) to 1.7 min (32 atoms, 4×4×4 k-mesh) on 16 vCPUs (Intel Xeon), summing to 62 min.", "phonopy, phonon spectrum and thermal properties from given force constants (16 atoms): 1 s on 4 vCPUs (AMD EPYC).", "phonopy, phonon density of states from given force constants (16 atoms): 1 s on 4 vCPUs (AMD EPYC).", "phonopy, phonon dispersion from given force constants (16 atoms): 1 s on 4 vCPUs (AMD EPYC).", "Together these used 17 vCPU-hours."]}}